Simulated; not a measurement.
{"formula": "MnPd7Te2", "space_group": "I4/mmm", "property": "Bader charges", "method": {"name": "r²SCAN, with Bader's analysis of the density", "program": "our DFT code", "known_error": "In our tests on over 100 crystals, our DFT code's and VASP's mean charges of an element differed by 0.01 e in the median, and by about 0.3 e at most, in perchlorates, where our DFT code's match a calculation with all the electrons."}, "notes": ["Sites are numbered by element in the order of the structure's list, and are given only where an element's atoms differ by 0.05 e or more.", "A Bader charge is not an oxidation state: in a salt it's usually smaller, and in an alloy it also counts how the atoms share the space.", "Our own script averages the atoms' charges, and gives any maximum of the density on a bond between two like atoms of a non-metal or metalloid to those atoms.", "Electrons between the atoms, as in an electride, count as an atom's unless the density has a maximum there.", "The values leave out spin–orbit coupling.", "The remaining notes are on the crystal's structure and ground state.", "r²SCAN can give a metal moments that are too large, or that the real one lacks, and can choose the wrong order."], "caution": "The crystal's structure or ground state is in some doubt; see the notes after the results.", "structure": {"cell": {"a": 3.998, "c": 22.26}, "sites": [["Mn", "2a", 0, 0, 0], ["Pd", "2b", 0, 0, 0.5], ["Pd", "4d", 0, 0.5, 0.25], ["Pd", "8g", 0, 0.5, 0.0857], ["Te", "4e", 0, 0, 0.3345]], "relaxed_in": "r²SCAN", "starting_structure": "a calculated one from the Alexandria database"}, "values": {"mean_charges_e": {"Mn": 0.96, "Pd": -0.22, "Te": 0.28}, "charges_of_unlike_sites_e": {"Pd1": -0.33, "Pd2": -0.11, "Pd3": -0.24}, "mean_basin_volumes_Å3": {"Mn": 11.1, "Pd": 17.7, "Te": 21.6}}, "ground_state": {"method": "r²SCAN", "program": "our DFT code", "energy_above_hull_meV_per_atom": 43, "magnetic_order": "ferromagnetic", "kind_of_order_is_decided_in_this_method": false}, "notes_on_the_results": {"notes": ["The remaining notes are on the crystal's structure and ground state.", "The magnetic order is undecided, since the lowest states are too close to rank with confidence.", "A non-collinear magnetic order, of which none was calculated, is likely to be lower."]}, "run_times": {"this_property": ["Our DFT code, r²SCAN single point with Bader charges (10 atoms, 1,152 k-points, spin-polarised): 58 s on 16 vCPUs (Intel Xeon)."]}}